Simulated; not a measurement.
{"reaction": "[Au(C₃H₃O₄)(OH)]⁻ ⇌ [Au(C₃H₂O₄)(OH)]²⁻ + H⁺", "what": "Loss of a proton from Au(I) with 1 × malonate, at a net charge of −1", "ligand": {"name": "malonate", "as_a_neutral_molecule": "C₃H₄O₄", "SMILES_without_its_movable_protons,_and_with_its_donors_numbered": "[O-:1]C(=[O:2])CC([O-:3])=[O:4]"}, "about": "An equilibrium in water at 25 °C and infinite dilution, of the sort that decides what wet etches, cleans and polishes dissolve and keep in solution. A complex here has one central atom, and is given in its lowest form found, with whatever number of bound waters that has. Ions and ligands are crossed to fill series, so many of these species would really precipitate, polymerise or react further, or form too slowly to be seen, and none of that is considered.", "series": ["Loss of a proton from M(I) with 1 × malonate, at a net charge of −1", "Loss of a proton from Au(I) with 1 × L, at a net charge of −1", "Loss of a proton from Au(I) with n × malonate, at a net charge of +1 − 2n", "Loss of a proton from Au(I) with 1 × malonate, at a net charge of q"], "method": {"solvent": "There are two models of the water, both inside a continuum. The fuller one gives each solute 12 explicit outer waters, beyond any that are bound to its centre. The other has no outer waters. The continuum has no hydrogen bonds, and hydrates small or highly charged ions too weakly, so without outer waters a reaction that neutralises charge is often too favourable by many powers of ten.", "structures": "The learned potential OrbMol-v2, with a cheap continuum and corrections from DFT, searched the number of bound waters, the donors, the protons' places, the shape and the conformation. The lowest forms were then relaxed in B3LYP-D4 by PySCF, in C-PCM water with SMD's radii, with def2-SVP on H to F, def2-TZVP on heavier atoms (less the main groups' f functions), and diffuse functions on N, chalcogens and halogens. They were ranked by their free energy in ωB97M-V, the main method, less 8 kJ/mol for each bound water, which is our estimate of its gain from outer waters. The lowest was given outer waters, as were any close second and any likely form with one or two more bound waters, which may last only among outer ones. The lowest of those was then taken, by that method and the potential's vibrations, or by DFT's own where those were in doubt. It's used in every method. The model with no outer waters uses the form from which that cluster was begun, which needn't be its own lowest. Except under its clusters, a species is described below as it is with no outer waters.", "outer_waters": "The learned potential searched about 250 arrangements of the outer waters on that form, and B3LYP-D4 relaxed the whole of the likeliest cluster in which the solute keeps its protons and ligands. Its vibrations are from one-sided differences of DFT's forces, less the potential's estimate of their anharmonic error. A solute X has the chemical potential of X(H₂O)₁₂, less that of (H₂O)₁₂ at a twelfth of the liquid's concentration. One minimum so stands for the liquid's many arrangements. Bound waters may come off as it relaxes, which leaves more than 12 outer ones, and those further ones are subtracted at water's own chemical potential. The solute's conformation isn't searched again among the waters, so it may keep an inner hydrogen bond that they would really open. A free ligand, or an ion with only water's ligands, usually has the mean of two or three independent searches. Any CCSD(T) value with outer waters is ωB97M-V's, plus what CCSD(T) changes in the reaction without them, in which each proton is for this counted as H₃O⁺ less H₂O. There is none if a species has another form among the waters.", "free_energies": "All methods share the terms for nuclear motion: a rigid rotor with B3LYP-D4's unscaled harmonic vibrations, from differences of its forces, with Grimme's free-rotor entropy for modes under about 100 cm⁻¹. Small imaginary wavenumbers, which waters' nearly free turns often give, count as real. The terms include the spin's multiplicity and the symmetry number, which for a complex and its clusters is that of its donors on the nearest ideal polyhedron, halved if it's chiral and its ligand isn't. A linear complex has the whole molecule's, if that is larger. Other forms, conformers and orbital degeneracy aren't counted. Solutes are at 1 mol/L, and water is the pure liquid.", "energies": "Final energies are single points by PySCF, in the def2-TZVPD basis with density fitting, in SMD's continuum of water at 25 °C, with SMD18's radii for Br and I and at least 2 Å for each metal. Elements past Kr have def2's scalar-relativistic core potentials, and there is no other relativity, no spin–orbit coupling and no counterpoise correction. The second continuum is C-PCM, with 1.2 times the van der Waals radii (1.32 Å for H, and at least 2.4 Å for metals) and no surface tensions. The values in a vacuum are on the same structures. There most ions with two or more negative charges don't bind their last electrons, which only the basis holds in. CCSD(T) is a composite estimate of its basis limit in a vacuum, with ωB97M-V's solvation energy added: Hartree–Fock in quadruple zeta, MP2's correlation extrapolated from triple and quadruple zeta (both by PySCF), and Psi4's DLPNO-CCSD(T) less its local MP2 in triple zeta, with its normal cut-offs, but for a tight one on pairs and looser ones on triples. The bases are jun-cc-pV(n+d)Z for H, B to F and Al to Cl, cc-pwCVnZ for the d block, and aug-cc-pwCVnZ less its highest diffuse shell for the heavier p block, with core potentials from Cu on. The d block's outer cores and the heavier p block's d shells are correlated, and other cores are frozen. On 14 small reactions of ours, the local approximation was 0.014 eV (0.6% of their mean size) from canonical CCSD(T) on average, and at most 0.04 eV (3%), and bound every complex a little too weakly.", "water": "With outer waters, a water molecule's chemical potential is the step from (H₂O)₁₂ to (H₂O)₁₃, by the means of about 16 searches of each. Without them, it's that of one molecule in the continuum, at 55.34 mol/L.", "protons": "With outer waters, the proton's chemical potential is calculated, as the step from (H₂O)₁₂ to H⁺(H₂O)₁₂. Without them it isn't calculated: its hydration free energy is −1112.5 kJ/mol, which Tissandier and colleagues derived from measurements (as given by Kelly, Cramer and Truhlar, J. Phys. Chem. B 111, 408).", "properties": "Charges, spins and Wiberg's bond orders are of ωB97M-V's orbitals in SMD, in intrinsic atomic orbitals that are built on the free atoms' Hartree–Fock orbitals. The frontier levels are that calculation's too, where the lowest empty one is often a diffuse state, and the dipole is about the centre of mass.", "tests": "Of 464 species that were searched again with twice the starts, 13 came out over 14 kJ/mol lower with outer waters, which is 2.5 powers of ten in a constant, and 13 as much higher. The largest fall was 25 kJ/mol. Of 925 searches of outer waters on ions that had several, 1 ended over 25 kJ/mol above their middle one, or the lower of two. Such a stray is left out, but wouldn't be noticed in a complex with a ligand, which nearly always has only one. In 189 reactions with no outer waters, ωB97M-V/def2-QZVPPD was 2.9 kJ/mol from the main method on average (4.2% of their free energies' mean size). In 189 reactions with no outer waters, ωB97M-V by Psi4 was 0.9 kJ/mol from the main method on average (1.3% of their free energies' mean size).", "runs": "The runs below include those on rival forms, whose warnings needn't apply to the forms that are used."}, "results": [{"model": "with 12 outer waters", "equation": "[Au(C₃H₃O₄)(OH)]⁻ ⇌ [Au(C₃H₂O₄)(OH)]²⁻ + H⁺", "known_error": "Against 183 pKa values of complexes and oxoacids that were measured, or follow from measured constants, ωB97M-V's values with 12 outer waters were 1.6 powers of ten off on average (26% of their mean size), with a mean error of −0.3. The other methods' average misses were: PBE0-D3(BJ) 2.2, r²SCAN-D4 2.6, CCSD(T) 2.1 (on 81). Between like-charged cases that differ only in the ion or the ligand, the 1548 changes were off by 55% of their measured mean size, and 90% of the 1221 of a power of ten or more had the right sign. Within one oxidation state, the 563 changes were off by 80% of their measured mean size, and 85% of the 362 of a power of ten or more had the right sign. The check of ωB97M-V, whose marks were 2 powers of ten, 50% and 85%, was missed. For the 29 with this case's charges, the mean error was +0.0, with a standard deviation of 1.6. Too few have this ion or this ligand to give an error for those.", "scatter": "Independent searches of one solute's outer waters scatter by about 6 kJ/mol, which here is a standard deviation of about 1.4 in the value.", "pKa": {"ωB97M-V": 2.7, "PBE0-D3(BJ)": 2.7, "r²SCAN-D4": 1.2, "CCSD(T)": 3.2}, "agreement": "The 4 methods agree in sign, and span 2.0, or 74% of ωB97M-V's value. They share the structures and the model of the water, whose errors aren't in that spread."}, {"model": "with no outer waters", "equation": "[Au(C₃H₃O₄)(OH)]⁻ ⇌ [Au(C₃H₂O₄)(OH)]²⁻ + H⁺", "known_error": "Against 184 pKa values of complexes and oxoacids that were measured, or follow from measured constants, ωB97M-V's values with no outer waters were 3.7 powers of ten off on average (61% of their mean size), with a mean error of −1.6. The other methods' average misses were: PBE0-D3(BJ) 3.7, r²SCAN-D4 3.6, LC-ωPBE-D3(BJ) 3.8, CCSD(T) 4.3 (on 98). Between like-charged cases that differ only in the ion or the ligand, the 1583 changes were off by 91% of their measured mean size, and 87% of the 1256 of a power of ten or more had the right sign. Within one oxidation state, the 564 changes were off by 118% of their measured mean size, and 85% of the 363 of a power of ten or more had the right sign. The check of ωB97M-V, whose marks were 2 powers of ten, 50% and 85%, was missed. For the 29 with this case's charges, the mean error was +2.8, with a standard deviation of 2.9. Too few have this ion or this ligand to give an error for those.", "pKa": {"ωB97M-V": 7.8, "PBE0-D3(BJ)": 11.1, "r²SCAN-D4": 9.9, "LC-ωPBE-D3(BJ)": 10.8, "CCSD(T)": 9.9}, "agreement": "The 5 methods agree in sign, and span 3.3, or 42% of ωB97M-V's value. They share the structures and the model of the water, whose errors aren't in that spread.", "in_another_continuum": {"ωB97M-V in C-PCM": 11.7}}], "free_energy's_parts_kJ_per_mol": {"ωB97M-V energy in a vacuum": 1776.8, "ωB97M-V SMD solvation": -568.8, "the protons' cited hydration": -1112.5, "B3LYP-D4 nuclear motion, with spin and symmetry": -51.1, "total with no outer waters": 44.4, "ωB97M-V change to the model with outer waters": -28.7, "total with 12 outer waters": 15.7}, "species": [{"species": "[Au(C₃H₃O₄)(OH)]⁻", "spin": "singlet", "coordination_number": 2, "shape": "linear", "opposite_each_other": ["OH and carboxyl O of C₃H₃O₄"], "bonds_to_the_centre": [{"donor": "carboxyl O of C₃H₃O₄", "B3LYP-D4_lengths_Å": [2.06], "ωB97M-V_bond_orders": [0.31]}, {"donor": "OH", "B3LYP-D4_lengths_Å": [2.006], "ωB97M-V_bond_orders": [0.46]}], "ωB97M-V_charges_e": {"Au": 0.47, "C₃H₃O₄": -0.78, "OH": -0.69}, "the_ligands'_movable_protons_are_on": {"carboxyl O": 1}, "most_positive_proton": {"on": "O", "ωB97M-V_charge_e": 0.395, "B3LYP-D4_bond_length_Å": 1.018}, "ωB97M-V_levels_eV": {"highest filled": -9.266, "lowest empty": 0.958}, "ωB97M-V_dipole_D": 5.68, "ωB97M-V_SMD_solvation_energy_kJ_per_mol": -226.7, "CCSD_T1_diagnostic": 0.0167, "B3LYP-D4_zero_point_energy_kJ_per_mol": 204.2, "symmetry_number": 1, "searched": {"relaxations by the learned potential": 220, "constitutions ranked by DFT": 13, "forms that DFT began to relax": 9}, "B3LYP-D4_harmonic_wavenumbers_cm⁻¹": "24 56 67 75 103 154 192 193 327 426 479 526 545 668 682 754 845 912 950 970 976 1210 1279 1297 1344 1430 1490 1605 1749 2838 3072 3119 3784", "B3LYP-D4_atoms_Å": "Au 0.000 0.000 0.000; O -0.762 -1.766 -0.738; C -1.846 -1.818 -1.413; O -2.554 -0.831 -1.708; C -2.244 -3.220 -1.853; C -3.496 -3.368 -2.703; O -4.185 -2.275 -2.973; O -3.854 -4.460 -3.119; H -1.405 -3.674 -2.404; H -2.378 -3.843 -0.954; O 0.762 1.704 0.737; H 1.608 1.479 1.154; H -3.702 -1.493 -2.536", "its_clusters_with_outer_waters": [{"hydrogen_bonds_given_to_the_outer_waters": 1, "hydrogen_bonds_taken_from_them": 6, "ωB97M-V_charge_on_them_e": -0.32, "B3LYP-D4_bonds_to_the_centre_Å": {"carboxyl O of C₃H₃O₄": [2.066], "OH": [2.011]}, "ωB97M-V_chemical_potential_less_that_with_no_outer_waters_kJ_per_mol": 2.9}], "the_first_cluster's_B3LYP-D4_atoms_Å": "Au 0.000 0.000 0.000; O -1.216 -1.460 -0.813; C -2.026 -1.214 -1.771; O -2.195 -0.090 -2.295; C -2.815 -2.419 -2.252; C -3.826 -2.199 -3.359; O -3.950 -0.995 -3.863; O -4.512 -3.129 -3.779; H -2.109 -3.194 -2.590; H -3.346 -2.861 -1.393; O 1.081 1.447 0.884; H 2.038 1.253 0.808; H -3.298 -0.387 -3.373; O -0.910 7.173 2.917; H -1.375 7.648 2.212; H -1.044 6.215 2.703; O -2.618 2.157 -0.572; H -2.663 1.737 0.324; H -2.460 1.420 -1.196; O -2.953 -1.627 1.557; H -2.600 -2.172 2.277; H -2.323 -1.747 0.822; O -2.758 1.123 1.981; H -1.883 1.294 2.410; H -2.841 0.145 1.904; O -1.237 4.501 2.402; H -0.899 4.258 1.501; H -2.197 4.267 2.382; O -0.287 3.624 -0.027; H -1.096 3.145 -0.318; H 0.314 2.892 0.271; O -4.212 -5.702 -2.696; H -4.331 -4.807 -3.082; H -4.898 -6.242 -3.116; O -3.894 3.671 2.334; H -3.661 2.720 2.274; H -4.187 3.900 1.423; O -0.354 1.887 3.127; H 0.261 1.715 2.364; H -0.593 2.834 3.030; O -4.536 4.079 -0.375; H -4.173 4.905 -0.728; H -3.862 3.389 -0.593; O -6.403 -2.640 -5.799; H -5.741 -2.819 -5.096; H -6.799 -3.504 -5.987; O 3.874 0.929 0.677; H 4.125 0.835 -0.256; H 4.087 0.068 1.069"}, {"species": "[Au(C₃H₂O₄)(OH)]²⁻", "spin": "singlet", "coordination_number": 2, "shape": "linear", "opposite_each_other": ["OH and carboxyl O of C₃H₂O₄"], "bonds_to_the_centre": [{"donor": "carboxyl O of C₃H₂O₄", "B3LYP-D4_lengths_Å": [2.051], "ωB97M-V_bond_orders": [0.33]}, {"donor": "OH", "B3LYP-D4_lengths_Å": [2.012], "ωB97M-V_bond_orders": [0.44]}], "ωB97M-V_charges_e": {"Au": 0.46, "C₃H₂O₄": -1.76, "OH": -0.7}, "most_positive_proton": {"on": "O", "ωB97M-V_charge_e": 0.378, "B3LYP-D4_bond_length_Å": 0.969}, "ωB97M-V_levels_eV": {"highest filled": -9.118, "lowest empty": 1.036}, "ωB97M-V_dipole_D": 18.01, "ωB97M-V_SMD_solvation_energy_kJ_per_mol": -795.5, "CCSD_T1_diagnostic": 0.0173, "B3LYP-D4_zero_point_energy_kJ_per_mol": 172.0, "symmetry_number": 1, "searched": {"relaxations by the learned potential": 220, "constitutions ranked by DFT": 7, "forms that DFT began to relax": 9}, "B3LYP-D4_harmonic_wavenumbers_cm⁻¹": "28 36 63 74 92 145 176 219 254 414 516 532 592 612 711 808 839 916 968 981 1173 1263 1348 1410 1422 1572 1614 3070 3130 3783", "B3LYP-D4_atoms_Å": "Au 0.000 0.000 0.000; O -0.562 -1.216 -1.554; C 0.289 -1.956 -2.192; O 1.508 -1.988 -1.961; C -0.319 -2.833 -3.268; C -0.734 -4.230 -2.751; O -1.171 -5.032 -3.621; O -0.620 -4.477 -1.521; H -1.216 -2.357 -3.692; H 0.407 -2.976 -4.081; O 0.509 1.188 1.542; H -0.210 1.829 1.655", "its_clusters_with_outer_waters": [{"hydrogen_bonds_given_to_the_outer_waters": 0, "hydrogen_bonds_taken_from_them": 10, "ωB97M-V_charge_on_them_e": -0.61, "B3LYP-D4_bonds_to_the_centre_Å": {"carboxyl O of C₃H₂O₄": [2.05], "OH": [2.023]}, "ωB97M-V_chemical_potential_less_that_with_no_outer_waters_kJ_per_mol": -32.9}], "the_first_cluster's_B3LYP-D4_atoms_Å": "Au 0.000 0.000 0.000; O 0.119 -1.614 -1.258; C 1.229 -2.018 -1.783; O 2.295 -1.380 -1.753; C 1.135 -3.379 -2.445; C 1.091 -4.529 -1.429; O 0.459 -5.567 -1.762; O 1.720 -4.394 -0.338; H 0.238 -3.425 -3.076; H 2.018 -3.542 -3.080; O -0.152 1.462 1.390; H -0.744 2.158 1.064; O 3.467 -0.253 0.551; H 3.086 0.586 0.903; H 2.996 -0.436 -0.288; O -1.038 -0.022 3.468; H -0.767 0.574 2.717; H -2.003 0.054 3.512; O 2.436 2.063 1.701; H 2.647 2.857 1.188; H 1.453 1.931 1.586; O 4.321 -3.311 -1.126; H 3.597 -3.849 -0.752; H 3.830 -2.536 -1.464; O -2.992 -5.432 -0.216; H -2.561 -4.573 0.016; H -2.294 -6.095 -0.016; O 2.276 -2.509 1.658; H 2.124 -3.057 0.859; H 2.692 -1.679 1.327; O -2.077 -5.319 -2.901; H -1.132 -5.383 -2.640; H -2.536 -5.351 -2.033; O -1.741 -3.060 0.335; H -1.146 -2.705 -0.355; H -1.243 -2.917 1.176; O -0.725 -7.042 0.216; H -0.367 -6.564 1.000; H -0.250 -6.600 -0.532; O -0.281 -2.583 2.635; H 0.644 -2.447 2.311; H -0.575 -1.697 2.954; O 0.597 -5.397 1.996; H 0.122 -4.622 2.344; H 1.040 -5.063 1.180; O -0.202 -9.735 0.320; H -1.064 -10.165 0.227; H -0.400 -8.767 0.281"}], "run_times": ["a search by a learned potential (OrbMol-v2, with a cheap continuum), with single points and forces by B3LYP-D4 in C-PCM water in PySCF, 2 runs (16 to 18 atoms): 119 to 235 s each on 16 vCPUs (AMD EPYC, Intel Xeon).", "relaxation of the likeliest forms by B3LYP-D4 in C-PCM water, in PySCF, 2 runs (15 to 16 atoms): 427 to 448 s each on 8 vCPUs (AMD EPYC).", "a search by a learned potential (OrbMol-v2, with a cheap continuum), with single points by B3LYP-D4 in C-PCM water in PySCF (3 atoms): 18 s on 8 vCPUs (AMD EPYC).", "relaxation of the likeliest forms by B3LYP-D4 in C-PCM water, in PySCF (3 atoms): 17 s on 4 vCPUs (AMD EPYC).", "vibrations by B3LYP-D4 in C-PCM water, in PySCF (3 atoms): 5 s on 4 vCPUs (AMD EPYC).", "def2-TZVPD single points in PySCF, in four functionals in SMD water, and in ωB97M-V also in C-PCM and a vacuum, 8 runs (3 to 13 atoms): 11 to 370 s each on 4 vCPUs (AMD EPYC, Intel Xeon).", "vibrations by B3LYP-D4 in C-PCM water, in PySCF, 2 runs (12 to 13 atoms): 99 to 137 s each on 16 vCPUs (AMD EPYC).", "a search for forms with more bound waters by a learned potential (OrbMol-v2, with a cheap continuum), with single points by B3LYP-D4 in C-PCM water in PySCF, 2 runs (15 to 16 atoms): 34 to 59 s each on 8 vCPUs (AMD EPYC, Intel Xeon).", "a search of outer waters by a learned potential (OrbMol-v2, with a cheap continuum), 2 runs (48 to 49 atoms): 821 to 1,145 s each on 32 vCPUs (AMD EPYC).", "relaxation with outer waters by B3LYP-D4 in C-PCM water, in PySCF, 2 runs (48 to 49 atoms): 708 to 1,011 s each on 16 vCPUs (AMD EPYC).", "vibrations with outer waters by B3LYP-D4 in C-PCM water, in PySCF, 4 runs (48 to 49 atoms): 1,301 to 2,526 s each on 32 vCPUs (AMD EPYC, Intel Xeon).", "def2-TZVPD single points in PySCF, in three functionals in SMD water, 2 runs (48 to 49 atoms): 1,001 to 1,026 s each on 16 vCPUs (AMD EPYC)."]}